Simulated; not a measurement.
{"formula": "SrBiSbO6", "space_group": "P-31c", "property": "Seebeck coefficient against doping and temperature", "of": {"carriers": "holes"}, "method": {"name": "Boltzmann equation at a constant relaxation time, on HSE06's bands with spin–orbit coupling", "program": "The DFT code and BoltzTraP2 26.3.1", "known_error": "In our only tests with gaps over 1 eV in r²SCAN, on three oxides and TiCoSb, whose gaps reach 2.2 eV, it fell short of all 14 measured coefficients, typically by a third. Our tests had bands that were fitted to HSE06's levels at fewer k-points. Our checks add no k-points between the lines that a note describes, so a value can occasionally be off by several times what they show, above all where many bands cross near an edge, as in a supercell."}, "notes": ["Each mass is that of one parabolic band with as many holes and the same conductivity or Seebeck coefficient.", "The values without an axis are for grains of all orientations side by side.", "While one sign of carrier conducts, the coefficient depends on how the relaxation time changes with energy, and not on its length. The second set of values has scattering in proportion to the density of states, which in doped crystals missed measurements by more, nearly always falling short, and sometimes had the wrong sign.", "Doping only moves the Fermi level in the static crystal's bands, which is crude at 10²¹ per cm³. Phonon drag and polarons are left out, and whether the crystal can be so doped or so heated isn't calculated.", "The remaining notes are on the crystal's structure and ground state.", "The gap in r²SCAN is typically 20 to 30% too narrow, by our tests."], "caution": "Some of these results are doubtful; see the notes after them.", "values": {"net_doping_per_cm3": [1e+18, 1e+19, 1e+20, 1e+21], "seebeck_coefficient_microvolt_per_K": {"300 K": [767, 569, 371, 180], "600 K": [848, 650, 452, 255], "900 K": [884, 686, 487, 289]}, "seebeck_coefficient_with_scattering_by_density_of_states_microvolt_per_K": {"300 K": [713, 515, 317, 124], "600 K": [808, 610, 412, 218], "900 K": [861, 663, 465, 269]}, "seebeck_coefficient_by_axis_microvolt_per_K": {"a": {"300 K": [774, 575, 378, 186], "600 K": [855, 657, 458, 262], "900 K": [890, 691, 493, 295]}, "c": {"300 K": [758, 560, 362, 171], "600 K": [null, null, null, null], "900 K": [null, null, null, null]}}, "conductivity_over_relaxation_time_1e18_per_ohm_m_s": {"300 K": [0.0038, 0.038, 0.38, 3.3], "600 K": [0.0021, 0.021, 0.21, 2.0], "900 K": [0.0015, 0.015, 0.15, 1.4]}, "conductivity_over_relaxation_time_by_axis_1e18_per_ohm_m_s": {"a": {"300 K": [0.0034, 0.034, 0.34, 3.0], "600 K": [0.002, 0.02, 0.2, 1.9], "900 K": [0.0015, 0.015, 0.15, 1.4]}, "c": {"300 K": [0.0046, 0.046, 0.46, 3.9], "600 K": [null, null, null, null], "900 K": [null, null, null, null]}}, "fermi_level_below_the_valence_band_top_eV": {"300 K": [-0.18, -0.12, -0.06, 0.01], "600 K": [-0.42, -0.3, -0.18, -0.05], "900 K": [-0.67, -0.49, -0.31, -0.13]}, "conductivity_mass_in_electron_masses": {"300 K": [7.4, 7.4, 7.5, 8.5], "600 K": [13, 13, 13, 14], "900 K": [19, 19, 19, 19]}, "seebeck_mass_in_electron_masses": {"300 K": [8.3, 8.3, 8.3, 8.1], "600 K": [7.8, 7.8, 7.8, 7.6], "900 K": [6.9, 6.9, 6.8, 6.7]}, "highest_power_factor_over_relaxation_time_1e10_W_per_m_K2_s": {"300 K": 11, "600 K": 13, "900 K": 12}, "doping_at_that_power_factor_per_cm3": {"300 K": 1e+21, "600 K": 1e+21, "900 K": 1e+21}, "seebeck_coefficient_at_that_power_factor_microvolt_per_K": {"300 K": 180, "600 K": 255, "900 K": 289}, "gap_of_these_bands_eV": 3.35}, "structure": {"cell": {"a": 5.435, "c": 10.744}, "sites": [["Sr", "2b", 0, 0, 0], ["Bi", "2c", "1/3", "2/3", 0.25], ["Sb", "2d", "2/3", "1/3", 0.25], ["O", "12i", 0.0151, 0.3814, 0.6445]], "relaxed_in": "r²SCAN", "starting_structure": "a calculated one from the Alexandria database"}, "ground_state": {"method": "r²SCAN", "program": "dft", "energy_above_hull_meV_per_atom": 14, "magnetic_order": "none"}, "notes_on_the_results": {"notes": ["The holes are so heavy that they may hop rather than move in bands, which the calculation assumes.", "HSE06's levels were calculated at every k-point. A rough fit to them, from r²SCAN's bands, served only to choose the first of those k-points.", "The bands have a gap of 3.35 eV, against a gap of 2.33 eV in r²SCAN with spin–orbit coupling.", "Within 0.3 eV of their top, the valence bands have maxima at a point near k = (0.33, 0.33, 0.44) (2 valleys), at a point near k = (0.67, −0.33, 0.06) (2 valleys, 0.08 eV lower), at a point near k = (0.13, 0.13, 0.19) (6 valleys, 0.12 eV lower), at A (one valley, 0.15 eV lower) and further off at other points. Here k is in the reciprocal axes of the conventional cell. Valleys with a barrier of under 15 meV between them count as one. Where two bands cross, the interpolation can make the crossing look like a valley.", "The sums count the calculated bands' states within 1.2 eV of the band edges, with BoltzTraP2's limit on the Fermi function's argument (fd._FD_XMAX) set to 60. For the second set, our script finds the mean squared velocity at each energy in bins of 0.005 meV, on up to eight randomly shifted k-meshes.", "BoltzTraP2 interpolated the bands from 109 k-points that symmetry leaves distinct, and misses further points near the edges by about 3 meV. The crystal's lattice planes lie up to 10.7 Å apart, so each k-point near a band edge was put on a line of 16 across the zone, at right angles to those planes. As a check, the sums were repeated with lines of half as many, and with a Fourier series that is smoother from one line to the next, each time with other random shifts. That changes the given tables of Seebeck coefficients and conductivities by 5% or less, with a coefficient's size taken as at least 86 μV/K and at most 500. Any that it changes by over 5%, or doesn't give, is null, as is an axis's coefficient wherever its conductivity is. So is any mass or power factor that rests on one, or itself changes by over 10%, or whose best doping isn't settled.", "The highest power factor is sought among the dopings of 10¹⁷ to 10²¹ per cm³ that give the coefficient the carriers' own sign, and leave the Fermi level within 0.5 eV of the gap. At 300, 600 and 900 K it is still rising at one of those limits."]}, "run_times": {"this_property": ["r²SCAN+SOC single point with band energies, 3 runs (18 atoms, 48 k-points): from 8 s (bands at 6 k-points) to 65 s (bands at 28 k-points) on 16 vCPUs, summing to 92 s.", "Gaussian-process model of a hybrid's correction to the bands, 4 runs: 1 to 2 s each on 4 vCPUs (AMD EPYC), summing to 5 s.", "HSE06+SOC single point with band energies, 4 runs (18 atoms, 18 k-points, light settings): from 1.7 min (bands at 9 k-points) to 4.3 min (bands at 12 k-points) on 16 vCPUs, summing to 11 min.", "HSE06+SOC single point with band energies, 2 runs (18 atoms, 18 k-points, light settings): 24 min (bands at 74 k-points) and 26 min (bands at 75 k-points) on 16 vCPUs (Intel Xeon).", "BoltzTraP2, band interpolation and Boltzmann transport, 3 runs (18 atoms, 21 bands): from 21 s (57 irreducible k-points) to 27 s (109 irreducible k-points) on 4 vCPUs (AMD EPYC), summing to 73 s.", "BoltzTraP2, band interpolation and search for valleys (18 atoms, 21 bands, 35 irreducible k-points): 2 s on 4 vCPUs (AMD EPYC).", "Together these used 17 vCPU-hours."]}}